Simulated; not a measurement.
{"formula": "C15H17NO4", "space_group": "P2_1", "property": "orbital make-up of the electronic states", "method": {"name": "r²SCAN+rVV10, with Löwdin's projections of the states", "program": "our DFT code", "known_error": "In our tests on 61 crystals, our DFT code and VASP agreed within 0.05 eV on a centre and 1 point on a share nine times in ten, but another choice of orbitals often changes a share by 10 to 60% of itself, and typically moves a centre by 0.1 eV, or by 0.3 for an early metal's d and 0.7 for a metal's p."}, "notes": ["Our DFT code projects the states on free atoms' orbitals, made orthogonal by Löwdin's method, and our own script averages over energy, so counts and shares are approximate.", "A shell's centre is the mean energy of the middle 80% of its filled states, over all its element's atoms, and its marks are the means around their 10% and 90% points. Its count includes its share of the bonds, so a formally empty shell has one too.", "Energies are from the valence-band top, and states are counted down to −12 eV. A shell may have gaps between its marks, so its centre is a mean and needn't be a level. Weight in a distant band can pull a mark far out, and the centre too.", "The shares of the highest filled and the lowest empty state are means over any states that are degenerate with them. Those within 0.3 eV can differ, since a flatter band nearby can outweigh that state.", "The rest of the states lies in shells that aren't named, such as most elements' outer s, or in no orbital, as between the atoms.", "The remaining notes are on the crystal's structure and ground state.", "In a crystal of molecules, the gap in r²SCAN+rVV10 was typically 35 to 45% narrower than by G₀W₀ in our tests."], "caution": "Some of these results are doubtful; see the notes after them.", "values": {"filled_shells": {"C 2p": {"electrons_per_atom": 2.7, "centre_eV": -5.59, "lower_mark_eV": -9.7, "upper_mark_eV": -2.1}, "H 1s": {"electrons_per_atom": 0.7, "centre_eV": -5.94, "lower_mark_eV": -10.2, "upper_mark_eV": -3.1}, "O 2p": {"electrons_per_atom": 4.4, "centre_eV": -4.59, "lower_mark_eV": -8.5, "upper_mark_eV": -1.9}, "N 2p": {"electrons_per_atom": 3.5, "centre_eV": -4.15, "lower_mark_eV": -9.8, "upper_mark_eV": 0.0}}, "shares_within_0.3_eV_of_the_valence_band_top_percent": {"N 2p": 53, "C 2p": 17, "O 2p": 14, "H 1s": 7, "the rest": 9}, "shares_within_0.3_eV_of_the_conduction_band_bottom_percent": {"C 2p": 85, "H 1s": 3, "O 2p": 3, "N 2p": 1, "the rest": 9}, "shares_of_the_highest_filled_state_percent": {"N 2p": 53, "C 2p": 18, "O 2p": 13, "H 1s": 6, "the rest": 9}, "shares_of_the_lowest_empty_state_percent": {"C 2p": 86, "H 1s": 3, "O 2p": 1, "the rest": 9}}, "structure": {"cell": {"a": 7.518, "b": 9.71, "c": 8.909, "beta": 95.87}, "sites": [["C", "2a", 0.0918, -0.0034, 0.1206], ["C", "2a", 0.096, 0.0875, 0.9811], ["C", "2a", 0.0997, 0, 0.3847], ["C", "2a", 0.1344, 0.4528, 0.1755], ["C", "2a", 0.1783, 0.9455, 0.7667], ["C", "2a", 0.2274, 0.4775, 0.3318], ["C", "2a", 0.2373, 0.6112, 0.3903], ["C", "2a", 0.279, 0.1586, 0.9771], ["C", "2a", 0.293, 0.8528, 0.8775], ["C", "2a", 0.3046, 0.3698, 0.4193], ["C", "2a", 0.3209, 0.6358, 0.534], ["C", "2a", 0.3184, 0.0494, 0.7298], ["C", "2a", 0.3895, 0.3951, 0.5634], ["C", "2a", 0.3965, 0.5278, 0.6218], ["C", "2a", 0.4032, 0.0743, 0.8899], ["H", "2a", 0.0207, 0.4369, 0.6252], ["H", "2a", -0.0029, 0.1678, 0.9957], ["H", "2a", 0.0912, 0.079, 0.4698], ["H", "2a", 0.1273, 0.3421, 0.1524], ["H", "2a", 0.114, 0.8863, 0.6724], ["H", "2a", 0.1765, 0.6947, 0.3219], ["H", "2a", 0.2178, 0.9358, 0.4121], ["H", "2a", 0.2122, 0.4985, 0.0909], ["H", "2a", 0.2594, 0.2586, 0.9215], ["H", "2a", 0.2583, 0.1422, 0.6782], ["H", "2a", 0.2983, 0.2659, 0.374], ["H", "2a", 0.3278, 0.7396, 0.579], ["H", "2a", 0.3399, 0.1776, 0.0915], ["H", "2a", 0.4143, 1.0054, 0.6592], ["H", "2a", 0.4503, 0.3109, 0.6302], ["H", "2a", 0.458, 0.5471, 0.7352], ["H", "2a", 0.4627, 0.6176, 0.0996], ["O", "2a", 0.0618, 0.8742, 0.121], ["O", "2a", 0.1156, 0.0729, 0.2464], ["O", "2a", 0.2824, 0.7311, 0.9011], ["O", "2a", 0.419, 0.9339, 0.9537], ["N", "2a", 0.041, 0.0176, 0.8405]], "relaxed_in": "r²SCAN+rVV10", "starting_structure": "a measured one from the Crystallography Open Database"}, "ground_state": {"method": "r²SCAN+rVV10", "program": "our DFT code", "energy_above_hull_meV_per_atom": 197, "magnetic_order": "none"}, "notes_on_the_results": {"notes": ["What a shell has below the lowest energy that is counted, as in the 2s bands of N, O and F, is left out, so its count can be short. That limit may run through a band here, so the marks and centres of H 1s may depend on it.", "The remaining notes are on the crystal's structure and ground state.", "Its volume ends 6% smaller than in the measured structure from which it began. The calculation leaves out thermal and zero-point expansion."]}, "run_times": {"this_property": ["Our DFT code, r²SCAN+rVV10 single point with density of states (74 atoms, 36 k-points, 336-point k-mesh for the density of states): 8.9 min on 16 vCPUs (Intel Xeon)."]}}